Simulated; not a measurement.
{"pair": "Sr–Zr", "atomic_numbers": [38, 40], "series": ["Short-range repulsion between Sr and another atom", "Short-range repulsion between Zr and another atom"], "about": "The energy of two neutral atoms as they're pushed together, over that of the separate atoms in the same method. It sets how an ion scatters and slows in plasma etching, sputtering and implantation. Each value is that of the lowest electronic state found with the nuclei at rest. A real collision can be too fast to stay in that state, and can eject electrons, and in a solid the neighbours change the last few eV.", "method": "All-electron calculations in PySCF, spin-unrestricted, with scalar relativity (spin-free X2C), Gaussian nuclei, density fitting and no spin–orbit coupling. The basis is Dyall's uncontracted all-electron triple-zeta one, to which we added even-tempered diffuse functions, and d and f functions in its gaps. It has no counterpoise correction. Of the functionals, r²SCAN is the main one, and only ωB97M-V has a term for dispersion.", "search": "At each distance r²SCAN searched the spins and the numbers of filled σ, π, δ and φ orbitals, in the like double-zeta basis, with real orbitals and the symmetry C2v. It moved one electron at a time, tried the neighbouring distances' configurations and orbitals, and tried opposite spins on the two atoms. The other methods ranked up to twelve of its configurations within 2 eV of its lowest, in that basis. Its own lowest few and each of theirs were then run in the triple-zeta basis, where each method gives its lowest. They all start from r²SCAN's orbitals, so they can miss a state that it puts higher or lacks, as where Hartree–Fock would part the two spins further, or slide into another of the same symmetry. No solution's stability was tested, so one may be a saddle point, and too high. For each free atom, up to eight within 2 eV were run in every method. A d-block atom was also run from every high-spin filling of its s and d orbitals, and of their hybrids. Under about 100 eV, Hartree–Fock then made a like search of its own for the pair, and gives the lower of its two results. MP2 and CCSD(T) weren't run on that search's states.", "correlated_methods": "CCSD(T) is unrestricted MP2 in the triple-zeta basis, plus the difference between CCSD(T) and MP2 in the double-zeta one, without its highest empty orbitals. For the pair it's the lowest over the configurations that are lowest in r²SCAN, ωB97M-V or MP2. A run with an amplitude over 0.6 has broken down, and isn't counted, for the pair or for an atom. CCSD(T) also needs the same Hartree–Fock determinant in both bases. So under 100 eV it isn't given where a jump in the difference between their MP2 correlation energies suggests otherwise, as at about 0.2% of points. MP2 and CCSD(T) correlate the outer 22 of the 78 electrons, and are given only at distances where a gap still lies between those and the rest. In MP2 tests of four heavy pairs that freeze shallow shells, that raised the repulsion by up to 4% at 20 to 110 eV, and by up to 16% at a few eV.", "formulas": "ZBL, Kr–C and Molière aren't calculations of this pair. They're the general screened Coulomb formulas that simulators of sputtering and implantation use, with the last two on Firsov's screening length, as in SDTrimSP's manual (Mutzke et al., report IPP 2019-02).", "numerical_checks": "A sample of 89 pairs was searched again, about twice as widely. Atoms with open d shells are the hardest to search, and there is one such atom in 39 of those pairs, and two in 14. Of the sample's 1845 distances, the second search was over 0.05 eV lower at 5 (at worst by 0.08 eV, for Mg–La at 2.2 Å, or 4% of its energy of 2.11 eV), and the first at 4 (at worst by 0.12 eV, for Br–Zr at 2 Å, or 7.1% of its energy of -1.67 eV). At 24 test geometries of 12 pairs, a much finer grid, exact integrals on the same density, and dropping fewer nearly dependent functions each moved r²SCAN's repulsion by at most 0.004 eV, and at most 0.7%.", "lab_check": "This sort of pair hasn't been checked against measurements, which we have only for pairs of noble gases. Pairs of noble gases missed our check against 26 curves of 14 pairs, which were fitted to the scattering of fast beams between 1954 and 1974, and mostly come from one review (Leonas, Sov. Phys. Usp. 15, 266 (1973)). At the middles of those curves, from 0.4 to 78 eV, r²SCAN's closest approach is off by a mean 5.4% (the mark was 5%, the signed mean is +3.7% and the worst 13%), CCSD(T)'s by 5.4% and the ZBL formula's by 9.7%. In its changes between pairs, of a mean 0.61 Å, r²SCAN is off by 21% (the mark was a third), with the right sign in 219 of the 222 over 0.1 Å.", "doubts": ["CCSD(T) puts the free Zr atom's configuration that is lowest in r²SCAN 0.7 eV over another. So the two methods' curves end in unlike atoms, and r²SCAN's last few eV are less sure, as are the formulas' errors against them.", "Some of these results are doubtful; see the notes after them."], "free_atoms_in_r²SCAN": {"Sr": {"spin": 0, "highest_filled_level_eV": -3.58}, "Zr": {"spin": 4, "highest_filled_level_eV": -3.19, "spin_in_other_methods": {"LDA": 2, "ωB97M-V": 2, "Hartree–Fock": 2, "MP2": 2, "CCSD(T)": 2}}}, "energies_eV": [{"distance_Å": 0.3, "r²SCAN": 9486.4, "LDA": 9461.8, "PBE0": 9480.7, "ωB97M-V": 9487.0, "Hartree–Fock": 9502.4, "MP2": 9495.0, "CCSD(T)": 9497.0, "ZBL": 9554.1, "Kr–C": 9226.3, "Molière": 9720.6}, {"distance_Å": 0.35, "r²SCAN": 6328.9, "LDA": 6309.4, "PBE0": 6324.3, "ωB97M-V": 6329.6, "Hartree–Fock": 6340.4, "ZBL": 6417.7, "Kr–C": 6202.3, "Molière": 6826.1}, {"distance_Å": 0.4, "r²SCAN": 4443.9, "LDA": 4427.9, "PBE0": 4440.5, "ωB97M-V": 4444.8, "Hartree–Fock": 4454.5, "ZBL": 4460.8, "Kr–C": 4303.7, "Molière": 4945.3}, {"distance_Å": 0.45, "r²SCAN": 3242.9, "LDA": 3229.2, "PBE0": 3241.5, "ωB97M-V": 3244.8, "Hartree–Fock": 3259.5, "ZBL": 3186.7, "Kr–C": 3063.6, "Molière": 3663.3}, {"distance_Å": 0.5, "r²SCAN": 2320.8, "LDA": 2310.6, "PBE0": 2319.2, "ωB97M-V": 2321.9, "Hartree–Fock": 2329.1, "ZBL": 2327.8, "Kr–C": 2227.5, "Molière": 2758.5}, {"distance_Å": 0.6, "r²SCAN": 1263.1, "LDA": 1255.6, "PBE0": 1262.4, "ωB97M-V": 1264.4, "Hartree–Fock": 1270.1, "MP2": 1264.7, "CCSD(T)": 1266.3, "ZBL": 1308.7, "Kr–C": 1239.3, "Molière": 1619.2}, {"distance_Å": 0.7, "r²SCAN": 754.2, "LDA": 748.3, "PBE0": 753.9, "ωB97M-V": 755.6, "Hartree–Fock": 761.2, "MP2": 756.0, "CCSD(T)": 757.5, "ZBL": 775.4, "Kr–C": 726.7, "Molière": 981.3}, {"distance_Å": 0.8, "r²SCAN": 478.3, "LDA": 473.2, "PBE0": 478.1, "ωB97M-V": 479.6, "Hartree–Fock": 485.2, "MP2": 480.3, "CCSD(T)": 481.9, "ZBL": 477.6, "Kr–C": 443.0, "Molière": 607.8}, {"distance_Å": 0.9, "r²SCAN": 310.9, "LDA": 306.3, "PBE0": 310.7, "ωB97M-V": 312.1, "Hartree–Fock": 318.0, "MP2": 312.5, "CCSD(T)": 314.3, "ZBL": 303.3, "Kr–C": 278.0, "Molière": 382.7}, {"distance_Å": 1.0, "r²SCAN": 204.2, "LDA": 200.2, "PBE0": 204.1, "ωB97M-V": 205.6, "Hartree–Fock": 211.8, "MP2": 205.3, "CCSD(T)": 207.2, "ZBL": 197.5, "Kr–C": 178.3, "Molière": 244.0}, {"distance_Å": 1.1, "r²SCAN": 136.0, "LDA": 132.2, "PBE0": 135.9, "ωB97M-V": 137.3, "Hartree–Fock": 143.2, "MP2": 136.6, "CCSD(T)": 138.4, "ZBL": 131.4, "Kr–C": 116.2, "Molière": 157.1}, {"distance_Å": 1.2, "r²SCAN": 90.93, "LDA": 87.97, "PBE0": 90.72, "ωB97M-V": 92.05, "Hartree–Fock": 96.71, "MP2": 91.64, "CCSD(T)": 93.12, "ZBL": 89.16, "Kr–C": 76.73, "Molière": 102.0}, {"distance_Å": 1.3, "r²SCAN": 60.63, "LDA": 58.09, "PBE0": 60.47, "ωB97M-V": 61.71, "Hartree–Fock": 65.96, "MP2": 61.2, "CCSD(T)": 62.63, "ZBL": 61.55, "Kr–C": 51.16, "Molière": 66.72}, {"distance_Å": 1.4, "r²SCAN": 40.68, "LDA": 38.44, "PBE0": 40.55, "ωB97M-V": 41.74, "Hartree–Fock": 45.64, "MP2": 41.14, "CCSD(T)": 42.51, "ZBL": 43.17, "Kr–C": 34.39, "Molière": 43.89}, {"distance_Å": 1.5, "r²SCAN": 27.31, "LDA": 25.3, "PBE0": 27.21, "ωB97M-V": 28.34, "Hartree–Fock": 31.92, "MP2": 27.68, "CCSD(T)": 28.98, "ZBL": 30.73, "Kr–C": 23.26, "Molière": 29.02}, {"distance_Å": 1.6, "r²SCAN": 18.25, "LDA": 16.45, "PBE0": 18.18, "ωB97M-V": 19.24, "Hartree–Fock": 22.51, "MP2": 18.61, "CCSD(T)": 19.77, "ZBL": 22.17, "Kr–C": 15.82, "Molière": 19.28}, {"distance_Å": 1.8, "r²SCAN": 7.965, "LDA": 6.53, "PBE0": 7.983, "ωB97M-V": 8.894, "Hartree–Fock": 11.46, "MP2": 8.54, "CCSD(T)": 9.262, "ZBL": 11.95, "Kr–C": 7.407, "Molière": 8.599}, {"distance_Å": 2.0, "r²SCAN": 3.447, "LDA": 2.009, "PBE0": 3.456, "ωB97M-V": 3.972, "Hartree–Fock": 6.028, "MP2": 3.545, "CCSD(T)": 4.227, "ZBL": 6.701, "Kr–C": 3.516, "Molière": 3.884}, {"distance_Å": 2.2, "r²SCAN": 1.172, "LDA": 0.191, "PBE0": 1.353, "ωB97M-V": 1.924, "Hartree–Fock": 3.272, "MP2": 1.475, "CCSD(T)": 1.985, "ZBL": 3.875, "Kr–C": 1.687, "Molière": 1.772}, {"distance_Å": 2.4, "r²SCAN": 0.081, "LDA": -0.622, "PBE0": 0.288, "ωB97M-V": 1.063, "Hartree–Fock": 1.8, "MP2": 1.32, "CCSD(T)": 1.232, "ZBL": 2.296, "Kr–C": 0.816, "Molière": 0.815}, {"distance_Å": 2.6, "r²SCAN": -0.474, "LDA": -1.049, "PBE0": -0.257, "ωB97M-V": 0.523, "Hartree–Fock": 0.928, "MP2": 0.547, "CCSD(T)": 0.662, "ZBL": 1.385, "Kr–C": 0.398, "Molière": 0.378}], "closest_approach": {"about": "The turning point of a head-on collision with that energy in the centre-of-mass frame, by interpolating each method's energies.", "values": [{"energy_eV": 1, "distance_Å": {"r²SCAN": 2.224, "LDA": 2.09, "PBE0": 2.253, "ωB97M-V": 2.419, "Hartree–Fock": 2.578, "MP2": 2.493, "CCSD(T)": 2.473, "ZBL": 2.732, "Kr–C": 2.344, "Molière": 2.347}, "formulas'_errors_in_%_of_r²SCAN's_distance": {"ZBL": 22.9, "Kr–C": 5.4, "Molière": 5.6}, "of_the_methods_but_Hartree–Fock": {"spread_in_%_of_r²SCAN's_distance": 18.1, "against_ZBL": "all stop the atoms closer together"}}, {"energy_eV": 3, "distance_Å": {"r²SCAN": 2.03, "LDA": 1.938, "PBE0": 2.033, "ωB97M-V": 2.074, "Hartree–Fock": 2.229, "MP2": 2.034, "CCSD(T)": 2.085, "ZBL": 2.297, "Kr–C": 2.043, "Molière": 2.066}, "formulas'_errors_in_%_of_r²SCAN's_distance": {"ZBL": 13.2, "Kr–C": 0.7, "Molière": 1.8}, "of_the_methods_but_Hartree–Fock": {"spread_in_%_of_r²SCAN's_distance": 7.3, "against_ZBL": "all stop the atoms closer together"}}, {"energy_eV": 10, "distance_Å": {"r²SCAN": 1.745, "LDA": 1.711, "PBE0": 1.745, "ωB97M-V": 1.77, "Hartree–Fock": 1.842, "MP2": 1.761, "CCSD(T)": 1.78, "ZBL": 1.86, "Kr–C": 1.72, "Molière": 1.762}, "formulas'_errors_in_%_of_r²SCAN's_distance": {"ZBL": 6.6, "Kr–C": -1.4, "Molière": 1.0}, "of_the_methods_but_Hartree–Fock": {"spread_in_%_of_r²SCAN's_distance": 4.0, "against_ZBL": "all stop the atoms closer together"}}, {"energy_eV": 30, "distance_Å": {"r²SCAN": 1.476, "LDA": 1.46, "PBE0": 1.476, "ωB97M-V": 1.485, "Hartree–Fock": 1.518, "MP2": 1.48, "CCSD(T)": 1.491, "ZBL": 1.507, "Kr–C": 1.435, "Molière": 1.492}, "formulas'_errors_in_%_of_r²SCAN's_distance": {"ZBL": 2.1, "Kr–C": -2.8, "Molière": 1.0}, "of_the_methods_but_Hartree–Fock": {"spread_in_%_of_r²SCAN's_distance": 2.1, "against_ZBL": "all stop the atoms closer together"}}, {"energy_eV": 100, "distance_Å": {"r²SCAN": 1.176, "LDA": 1.169, "PBE0": 1.176, "ωB97M-V": 1.179, "Hartree–Fock": 1.191, "MP2": 1.178, "CCSD(T)": 1.182, "ZBL": 1.17, "Kr–C": 1.136, "Molière": 1.205}, "formulas'_errors_in_%_of_r²SCAN's_distance": {"ZBL": -0.5, "Kr–C": -3.4, "Molière": 2.4}, "of_the_methods_but_Hartree–Fock": {"spread_in_%_of_r²SCAN's_distance": 1.1, "against_ZBL": "they disagree on the sign"}}, {"energy_eV": 300, "distance_Å": {"r²SCAN": 0.908, "LDA": 0.905, "PBE0": 0.908, "ωB97M-V": 0.909, "Hartree–Fock": 0.914, "MP2": 0.91, "CCSD(T)": 0.911, "ZBL": 0.902, "Kr–C": 0.883, "Molière": 0.954}, "formulas'_errors_in_%_of_r²SCAN's_distance": {"ZBL": -0.7, "Kr–C": -2.8, "Molière": 5.0}, "of_the_methods_but_Hartree–Fock": {"spread_in_%_of_r²SCAN's_distance": 0.7, "against_ZBL": "all stop the atoms farther apart"}}, {"energy_eV": 1000, "distance_Å": {"r²SCAN": 0.644, "LDA": 0.642, "PBE0": 0.643, "ωB97M-V": 0.644, "Hartree–Fock": 0.645, "MP2": 0.645, "CCSD(T)": 0.645, "ZBL": 0.65, "Kr–C": 0.639, "Molière": 0.696}, "formulas'_errors_in_%_of_r²SCAN's_distance": {"ZBL": 1.1, "Kr–C": -0.7, "Molière": 8.2}, "of_the_methods_but_Hartree–Fock": {"spread_in_%_of_r²SCAN's_distance": 0.4, "against_ZBL": "all stop the atoms closer together"}}, {"energy_eV": 3000, "distance_Å": {"r²SCAN": 0.4618, "LDA": 0.4611, "PBE0": 0.4617, "ωB97M-V": 0.4619, "Hartree–Fock": 0.4625, "ZBL": 0.4594, "Kr–C": 0.4532, "Molière": 0.485}, "formulas'_errors_in_%_of_r²SCAN's_distance": {"ZBL": -0.5, "Kr–C": -1.9, "Molière": 5.0}, "of_the_methods_but_Hartree–Fock": {"spread_in_%_of_r²SCAN's_distance": 0.2, "against_ZBL": "all stop the atoms farther apart"}}]}, "momentum_transfer_cross_section": {"about": "The classical scattering integral of 1 − cos θ over the impact area, at that energy in the centre-of-mass frame, by our own quadrature. A calculated curve counts only where it's positive, so the pair's attraction is left out. The nuclear stopping is the energy that the moving atom loses to one at rest, integrated over the impact area, and so is that area times half its loss in a head-on collision. It's for the elements' mean masses, and leaves out electronic stopping.", "values": [{"energy_eV": 100, "area_Å²": {"r²SCAN": 5.02, "LDA": 4.96, "PBE0": 5.01, "ZBL": 5.01, "Kr–C": 4.68, "Molière": 5.19}, "formulas'_errors_in_%_of_r²SCAN's_area": {"ZBL": -0.3, "Kr–C": -6.8, "Molière": 3.3}, "nuclear_stopping": {"Sr on Zr": {"energy_in_the_laboratory_eV": 196, "eV_Å²": {"r²SCAN": 492.0, "ZBL": 490.0}}, "Zr on Sr": {"energy_in_the_laboratory_eV": 204, "eV_Å²": {"r²SCAN": 512.0, "ZBL": 511.0}}}}, {"energy_eV": 300, "area_Å²": {"r²SCAN": 3.12, "LDA": 3.09, "PBE0": 3.12, "ZBL": 3.05, "Kr–C": 2.92, "Molière": 3.36}, "formulas'_errors_in_%_of_r²SCAN's_area": {"ZBL": -2.1, "Kr–C": -6.5, "Molière": 7.6}, "nuclear_stopping": {"Sr on Zr": {"energy_in_the_laboratory_eV": 588, "eV_Å²": {"r²SCAN": 916.0, "ZBL": 897.0}}, "Zr on Sr": {"energy_in_the_laboratory_eV": 612, "eV_Å²": {"r²SCAN": 954.0, "ZBL": 934.0}}}}, {"energy_eV": 1000, "area_Å²": {"r²SCAN": 1.64, "LDA": 1.63, "PBE0": 1.64, "ZBL": 1.64, "Kr–C": 1.59, "Molière": 1.88}, "formulas'_errors_in_%_of_r²SCAN's_area": {"ZBL": 0.4, "Kr–C": -3.1, "Molière": 14.8}, "nuclear_stopping": {"Sr on Zr": {"energy_in_the_laboratory_eV": 1960, "eV_Å²": {"r²SCAN": 1600.0, "ZBL": 1610.0}}, "Zr on Sr": {"energy_in_the_laboratory_eV": 2041, "eV_Å²": {"r²SCAN": 1670.0, "ZBL": 1680.0}}}}, {"energy_eV": 3000, "area_Å²": {"r²SCAN": 0.849, "LDA": 0.846, "PBE0": 0.848, "ZBL": 0.856, "Kr–C": 0.831, "Molière": 0.975}, "formulas'_errors_in_%_of_r²SCAN's_area": {"ZBL": 0.9, "Kr–C": -2.0, "Molière": 14.9}, "nuclear_stopping": {"Sr on Zr": {"energy_in_the_laboratory_eV": 5881, "eV_Å²": {"r²SCAN": 2490.0, "ZBL": 2520.0}}, "Zr on Sr": {"energy_in_the_laboratory_eV": 6123, "eV_Å²": {"r²SCAN": 2600.0, "ZBL": 2620.0}}}}]}, "electronic_states": {"about": "In r²SCAN. The screening is the energy as a share of the bare nuclei's repulsion. The spin is the excess of electrons with one spin over those with the other, or 2S. Where S² is well over S(S + 1), the determinant mixes several spin states, and its spin needn't be the true ground state's. Other methods' spins are given where their lowest configuration's differs. A dipole is positive if the second atom's end is. The next configuration's energy is over the lowest's, and is given only where one that was run lies within 1 eV. It has to differ in its numbers of σ, π, δ or φ electrons, or of doubly filled orbitals.", "values": [{"distance_Å": 0.3, "screening": 0.13, "electrons": "30 σ, 36 π, 12 δ", "spin": 0, "S²": 0.0, "highest_filled_level_eV": -4.46, "dipole_D": -0.39, "next_configuration_eV": 0.06, "starts_tried": 6}, {"distance_Å": 0.35, "screening": 0.101, "electrons": "30 σ, 36 π, 12 δ", "spin": 0, "S²": 0.0, "highest_filled_level_eV": -4.41, "dipole_D": -0.97, "starts_tried": 6}, {"distance_Å": 0.4, "screening": 0.0812, "electrons": "30 σ, 36 π, 12 δ", "spin": 0, "S²": 0.0, "highest_filled_level_eV": -4.66, "dipole_D": -1.04, "starts_tried": 7}, {"distance_Å": 0.45, "screening": 0.0667, "electrons": "30 σ, 36 π, 12 δ", "spin": 0, "S²": 0.0, "highest_filled_level_eV": -5.51, "dipole_D": 0.64, "starts_tried": 8}, {"distance_Å": 0.5, "screening": 0.053, "electrons": "31 σ, 35 π, 12 δ", "spin": 2, "S²": 2.01, "highest_filled_level_eV": -4.52, "dipole_D": -0.36, "next_configuration_eV": 0.56, "starts_tried": 11}, {"distance_Å": 0.6, "screening": 0.0346, "electrons": "32 σ, 34 π, 12 δ", "spin": 2, "S²": 2.0, "highest_filled_level_eV": -4.55, "dipole_D": -0.84, "next_configuration_eV": 0.69, "starts_tried": 15}, {"distance_Å": 0.7, "screening": 0.0241, "electrons": "32 σ, 34 π, 12 δ", "spin": 2, "S²": 2.0, "highest_filled_level_eV": -4.4, "dipole_D": -0.97, "next_configuration_eV": 0.59, "starts_tried": 14}, {"distance_Å": 0.8, "screening": 0.0175, "electrons": "32 σ, 34 π, 12 δ", "spin": 2, "S²": 2.01, "highest_filled_level_eV": -4.14, "dipole_D": -0.97, "next_configuration_eV": 0.04, "starts_tried": 17}, {"distance_Å": 0.9, "screening": 0.0128, "electrons": "32 σ, 34 π, 12 δ", "spin": 2, "S²": 2.01, "highest_filled_level_eV": -4.18, "dipole_D": -0.5, "next_configuration_eV": 0.14, "starts_tried": 18}, {"distance_Å": 1.0, "screening": 0.00933, "electrons": "32 σ, 34 π, 12 δ", "spin": 2, "S²": 2.02, "highest_filled_level_eV": -4.62, "dipole_D": -0.2, "next_configuration_eV": 0.55, "starts_tried": 21}, {"distance_Å": 1.1, "screening": 0.00684, "electrons": "34 σ, 32 π, 12 δ", "spin": 0, "S²": 0.0, "highest_filled_level_eV": -4.3, "dipole_D": -0.48, "spin_in_other_methods": {"Hartree–Fock": 4}, "next_configuration_eV": 0.27, "starts_tried": 23}, {"distance_Å": 1.2, "screening": 0.00499, "electrons": "34 σ, 33 π, 11 δ", "spin": 2, "S²": 2.0, "highest_filled_level_eV": -3.96, "dipole_D": -0.15, "spin_in_other_methods": {"PBE0": 4, "ωB97M-V": 4, "Hartree–Fock": 4, "MP2": 4, "CCSD(T)": 4}, "next_configuration_eV": 0.0, "starts_tried": 23}, {"distance_Å": 1.3, "screening": 0.0036, "electrons": "34 σ, 34 π, 10 δ", "spin": 4, "S²": 6.01, "highest_filled_level_eV": -4.04, "dipole_D": -0.04, "next_configuration_eV": 0.72, "starts_tried": 24}, {"distance_Å": 1.4, "screening": 0.0026, "electrons": "34 σ, 34 π, 10 δ", "spin": 4, "S²": 6.01, "highest_filled_level_eV": -3.75, "dipole_D": -0.22, "next_configuration_eV": 0.87, "starts_tried": 23}, {"distance_Å": 1.5, "screening": 0.00187, "electrons": "34 σ, 34 π, 10 δ", "spin": 4, "S²": 6.01, "highest_filled_level_eV": -3.22, "dipole_D": -0.49, "next_configuration_eV": 0.84, "starts_tried": 24}, {"distance_Å": 1.6, "screening": 0.00133, "electrons": "34 σ, 34 π, 10 δ", "spin": 4, "S²": 6.02, "highest_filled_level_eV": -2.85, "dipole_D": -0.82, "next_configuration_eV": 0.7, "starts_tried": 22}, {"distance_Å": 1.8, "screening": 0.000655, "electrons": "34 σ, 34 π, 10 δ", "spin": 4, "S²": 6.04, "highest_filled_level_eV": -2.5, "dipole_D": -1.52, "spin_in_other_methods": {"MP2": 0}, "next_configuration_eV": 0.37, "starts_tried": 23}, {"distance_Å": 2.0, "screening": 0.000315, "electrons": "34 σ, 34 π, 10 δ", "spin": 4, "S²": 6.11, "highest_filled_level_eV": -2.49, "dipole_D": -1.74, "spin_in_other_methods": {"LDA": 0, "PBE0": 0, "ωB97M-V": 0, "MP2": 0, "CCSD(T)": 0}, "next_configuration_eV": 0.01, "starts_tried": 23}, {"distance_Å": 2.2, "screening": 0.000118, "electrons": "35 σ, 34 π, 9 δ", "spin": 4, "S²": 6.09, "highest_filled_level_eV": -3.18, "dipole_D": -2.87, "spin_in_other_methods": {"LDA": 0, "ωB97M-V": 0, "MP2": 0, "CCSD(T)": 0}, "next_configuration_eV": 0.22, "starts_tried": 24}, {"distance_Å": 2.4, "screening": 8.88e-06, "electrons": "35 σ, 34 π, 9 δ", "spin": 4, "S²": 6.28, "highest_filled_level_eV": -3.26, "dipole_D": -1.77, "next_configuration_eV": 0.42, "starts_tried": 21}, {"distance_Å": 2.6, "screening": -5.63e-05, "electrons": "35 σ, 34 π, 9 δ", "spin": 4, "S²": 6.43, "highest_filled_level_eV": -3.19, "dipole_D": -0.58, "next_configuration_eV": 0.32, "starts_tried": 22}]}, "convergence_with_the_basis": [{"distance_Å": 0.45, "r²SCAN_eV": {"double_zeta": 3261.2, "triple_zeta": 3242.9, "quadruple_zeta": 3240.4}, "triple_over_quadruple_in_%": 0.1}, {"distance_Å": 0.9, "r²SCAN_eV": {"double_zeta": 311.8, "triple_zeta": 310.9, "quadruple_zeta": 309.7}, "triple_over_quadruple_in_%": 0.4}, {"distance_Å": 1.5, "r²SCAN_eV": {"double_zeta": 27.53, "triple_zeta": 27.31, "quadruple_zeta": 27.1}, "triple_over_quadruple_in_%": 0.8}, {"distance_Å": 2.0, "r²SCAN_eV": {"double_zeta": 3.478, "triple_zeta": 3.447, "quadruple_zeta": 3.388}, "triple_over_quadruple_in_%": 1.7}], "against_VASP": {"about": "How close VASP's PAW files can come. These are other runs than those above: r²SCAN without spin and with Fermi smearing of 0.3 eV, for the pair and its atoms, so that both codes treat spin and occupations alike. The values are free energies. VASP had its PBE-made files, a cubic box of 11 Å and the stated cutoff. Its error is against PySCF with all electrons, and includes those of its frozen cores, its overlapping spheres, its cutoff and its box, and that of PySCF's basis. The box's reached 3.5% in tests with Cs, at 3 eV. VASP's error is given as a percentage only where the all-electron repulsion is over 3 eV. A null is a run that didn't converge or finish, as VASP's may not where its spheres overlap far.", "values": [{"distance_Å": 1.0, "all_electrons_eV": 203.5, "VASP_eV": {"Sr_sv and Zr_sv at 400 eV": 95.64, "Sr_sv_GW and Zr_sv_GW at 900 eV": 202.3}, "error_in_%": {"Sr_sv and Zr_sv at 400 eV": -53.0, "Sr_sv_GW and Zr_sv_GW at 900 eV": -0.6}}, {"distance_Å": 1.1, "all_electrons_eV": 135.1, "VASP_eV": {"Sr_sv and Zr_sv at 400 eV": 75.31, "Sr_sv_GW and Zr_sv_GW at 900 eV": 138.2}, "error_in_%": {"Sr_sv and Zr_sv at 400 eV": -44.3, "Sr_sv_GW and Zr_sv_GW at 900 eV": 2.3}}, {"distance_Å": 1.2, "all_electrons_eV": 89.95, "VASP_eV": {"Sr_sv and Zr_sv at 400 eV": 79.61, "Sr_sv_GW and Zr_sv_GW at 900 eV": 93.87}, "error_in_%": {"Sr_sv and Zr_sv at 400 eV": -11.5, "Sr_sv_GW and Zr_sv_GW at 900 eV": 4.4}}, {"distance_Å": 1.3, "all_electrons_eV": 60.32, "VASP_eV": {"Sr_sv and Zr_sv at 400 eV": 67.14, "Sr_sv_GW and Zr_sv_GW at 900 eV": 63.37}, "error_in_%": {"Sr_sv and Zr_sv at 400 eV": 11.3, "Sr_sv_GW and Zr_sv_GW at 900 eV": 5.1}}, {"distance_Å": 1.4, "all_electrons_eV": 40.55, "VASP_eV": {"Sr_sv and Zr_sv at 400 eV": 47.05, "Sr_sv_GW and Zr_sv_GW at 900 eV": 42.31}, "error_in_%": {"Sr_sv and Zr_sv at 400 eV": 16.0, "Sr_sv_GW and Zr_sv_GW at 900 eV": 4.3}}, {"distance_Å": 1.5, "all_electrons_eV": 27.17, "VASP_eV": {"Sr_sv and Zr_sv at 400 eV": 31.3, "Sr_sv_GW and Zr_sv_GW at 900 eV": 27.9}, "error_in_%": {"Sr_sv and Zr_sv at 400 eV": 15.2, "Sr_sv_GW and Zr_sv_GW at 900 eV": 2.7}}, {"distance_Å": 1.6, "all_electrons_eV": 18.02, "VASP_eV": {"Sr_sv and Zr_sv at 400 eV": 20.27, "Sr_sv_GW and Zr_sv_GW at 900 eV": 18.2}, "error_in_%": {"Sr_sv and Zr_sv at 400 eV": 12.5, "Sr_sv_GW and Zr_sv_GW at 900 eV": 1.0}}, {"distance_Å": 1.8, "all_electrons_eV": 7.444, "VASP_eV": {"Sr_sv and Zr_sv at 400 eV": 8.056, "Sr_sv_GW and Zr_sv_GW at 900 eV": 7.417}, "error_in_%": {"Sr_sv and Zr_sv at 400 eV": 8.2, "Sr_sv_GW and Zr_sv_GW at 900 eV": -0.4}}, {"distance_Å": 2.0, "all_electrons_eV": 2.608, "VASP_eV": {"Sr_sv and Zr_sv at 400 eV": 2.826, "Sr_sv_GW and Zr_sv_GW at 900 eV": 2.605}}, {"distance_Å": 2.2, "all_electrons_eV": 0.549, "VASP_eV": {"Sr_sv and Zr_sv at 400 eV": 0.624, "Sr_sv_GW and Zr_sv_GW at 900 eV": 0.544}}]}, "notes_on_the_results": {"doubts": ["At 2.4, 2.6 Å a coupled-cluster amplitude is over 0.25, so one determinant describes the pair poorly, and MP2 and CCSD(T) are less sure there."]}, "run_times": ["a free atom's levels in PySCF, in r²SCAN and then Hartree–Fock, to choose its frozen core, 2 runs (1 atoms): 3 to 7 s each on 16 vCPUs (AMD EPYC).", "all-electron runs of a free atom in PySCF: a search of its configurations in r²SCAN, and then LDA, PBE0, ωB97M-V, Hartree–Fock, MP2 and CCSD(T), 2 runs (1 atoms): 34 to 171 s each on 16 vCPUs (AMD EPYC, Intel Xeon).", "all-electron runs of the pair at each distance in PySCF: a search of its configurations in r²SCAN, and then LDA, PBE0, ωB97M-V, Hartree–Fock, MP2 and CCSD(T) (2 atoms): 8,335 s on 32 vCPUs (AMD EPYC).", "a search of the pair's configurations, in all-electron Hartree–Fock in PySCF (2 atoms): 6,243 s on 16 vCPUs (AMD EPYC).", "all-electron runs of a free atom in PySCF, from each high-spin filling of its s and d orbitals: r²SCAN, LDA, PBE0, ωB97M-V, Hartree–Fock, MP2 and CCSD(T) (1 atoms): 260 s on 16 vCPUs (AMD EPYC).", "all-electron r²SCAN single points without spin in PySCF, of the pair and its atoms (2 atoms): 156 s on 16 vCPUs (Intel Xeon)."]}